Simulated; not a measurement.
{"material": "amorphous SiO₂/largely crystalline HfO₂ with an oxide layer of 75% P and 25% Y", "family": "dipole layers between amorphous silica and largely crystalline hafnia", "design": {"dopant": "P", "codopant": "Y", "share": 25}, "added_cations_1e14_per_cm2": {"P": 5.44, "Y": 1.81}, "method": "Learned potentials made this structure. NEP89 quenched the two films, and PET-MAD relaxed them, and then, with every mass set to 25 u, melted the middle of the stack at 5000 K, held it at 3200 K for 4.5 ps, cooled it to 1400 K in 9 ps and then to 100 K, and relaxed it. r²SCAN at 500 eV (PAW, Γ point, dipole correction) then relaxed it for up to 12 steps, towards 0.12 eV/Å. Atoms tagged 0 stayed where the potentials put them, and those tagged 2 moved as one body. The undoped stacks' and crystalline oxides' values were calculated beforehand in the DFT code, with the same PAW files. A threshold shift is the vacuum step of a blank, which is the same stack with a layer of HfO₂, less this stack's. Each film's order is measured by the strongest Bragg peak of its outermost 12 cations, which is 1 in a perfect crystal. With only that many atoms, even a glass has a sizeable peak by chance. They are mostly atoms that are held during the melt, so either film can be less ordered nearer the layer. A cell counts only if a chain of bonds to oxygen joins the silica to the hafnia. By our own rule, a bond is within 1.25 times the sum of two covalent radii, or 3.1 Å for Ag, Cd, Hg, Tl, Pb, Bi and Po. This test wasn't applied to the blank's cells, or to those of the check against measurements. In trials with P alone, no chain of bonds joined the silica to the hafnia in 3 of 16 cells. The shift of such a cell is that of two separate faces with the oxide between them, and not of a bonded gate stack.", "check_against_measurements": "This method missed its check: for six elements, differences between mean shifts were 0.32 V off, where 0.25 was allowed and predicting no change gives 0.44. That supports a large change's direction, and not its size. The other quantities are unchecked. No measured shift was compared for P. Measured with Y alone, in other stacks: −0.14 V for 0.1 nm of its oxide, and −0.22 V for 0.7 nm (Zheng et al., IEEE Transactions on Electron Devices, 2022).", "limits": "There is no silicon channel, gate metal or fixed charge, and the layer was put at the interface by hand. The potentials have no explicit long-range electrostatics. PET-MAD's energies favour large dipoles more than r²SCAN's do, so it probably exaggerates differences between layers. The slab's free faces can set its gap. The melt's height is fixed by an assumed volume for each oxide, which the added thickness mostly repeats.", "zero_of_the_shifts": "The blank only adds HfO₂ to HfO₂, which should shift nothing, yet its vacuum step lies 0.26 ± 0.05 V from that of the stack with no layer, for an unknown cause. So the zero of these shifts is unsure by about that much, and those from the blank were mostly more negative than the measured ones.", "threshold_shift_of_all_cells_V": {"mean": -0.42, "standard_error": 0.111, "cells": 114, "mean_from_the_stack_with_no_layer": -0.139}, "r2SCAN": {"vacuum_step_hafnia_less_silica_eV": -0.102, "slab_gap_eV": 3.993, "highest_filled_state_shares": {"O": 0.95, "Si": 0.0, "Hf": 0.05, "P": 0.0, "Y": 0.0}, "lowest_empty_state_shares": {"O": 0.66, "Si": 0.21, "Hf": 0.02, "P": 0.01, "Y": 0.09}, "threshold_shift_V": -1.267, "largest_force_left_eV_per_angstrom": 0.343, "dopants": {"P": {"effective_coordination_number": 3.89, "oxygen_bond_angstrom": 1.537, "share_of_its_oxygens_on_Si": 0.17, "share_of_its_oxygens_on_Hf": 0.62}, "Y": {"effective_coordination_number": 4.37, "oxygen_bond_angstrom": 2.246, "share_of_its_oxygens_on_Si": 0.36, "share_of_its_oxygens_on_Hf": 0.18}}, "strongest_Bragg_peak_of_the_outermost": {"Hf": 1.0, "Si": 0.49}, "fewest_bonds_to_cut_to_part_the_films": 8, "Si_O_Si_bridges": 44, "oxygens_on_one_Si": 8, "O_O_bonds": 0}, "structure_from_the_learned_potentials": {"cell_angstrom": [10.5, 10.5, 30.0], "elements": "O O Si O O O O Si Si O O Si O O O Si O O Si Si Si O O Si O O O Si O O Si Si O O O O O Si Si O O O Si Si O O Si O O Si O O O O O O O O O Si O Si Si O O O O Si Si O O Si Hf O O O Hf Hf O O O Hf O Hf O Hf Hf O O Hf Hf O O O O Hf O O O O Hf Hf O Hf Hf O O O O O O O O O Hf Hf Hf Hf O O O O O Hf O O Hf O O O O Hf O O O Hf Hf O O O Hf O O O P Y P O O O Y O O P P O O O O O O O O P O O O O O P", "tags": "10001011101011000110110111110011001110110101000100010101111001010000100011221212111121222222212221121212211211221112122212211111111212221122122111111111111111111111111111", "positions_angstrom": [[9.578, 2.4, 10.585], [0.514, 7.755, 8.013], [7.578, 5.099, 6.051], [5.448, 2.96, 7.405], [10.014, 10.485, 11.232], [6.96, 9.418, 5.834], [7.829, 9.644, 10.21], [8.149, 2.609, 11.292], [2.646, 0.552, 9.461], [1.35, 4.02, 5.467], [0.314, 7.805, 14.023], [0.034, 3.964, 6.451], [1.263, 1.364, 9.63], [3.166, 6.899, 18.593], [3.249, 5.728, 5.697], [6.077, 6.374, 8.305], [7.47, 6.648, 5.477], [10.016, 5.81, 9.869], [10.251, 1.061, 10.031], [3.808, 7.034, 6.461], [4.092, 4.307, 11.249], [5.399, 4.43, 12.302], [5.039, 7.69, 5.632], [7.384, 2.343, 14.298], [2.998, 3.295, 11.902], [7.043, 1.706, 10.506], [6.668, 3.834, 14.286], [6.264, 10.102, 13.653], [6.71, 7.757, 7.738], [0.316, 5.029, 7.643], [6.723, 0.243, 9.754], [4.248, 9.649, 11.266], [4.504, 6.445, 7.835], [2.979, 3.756, 7.538], [8.172, 2.321, 12.858], [3.025, 0.17, 10.987], [0.738, 3.998, 11.554], [4.164, 3.02, 8.362], [9.93, 4.851, 11.18], [1.299, 7.355, 11.642], [4.05, 3.232, 5.214], [2.032, 6.367, 9.37], [5.555, 2.891, 5.799], [10.482, 7.314, 12.566], [9.461, 0.794, 8.645], [3.743, 1.508, 8.771], [9.966, 0.881, 7.116], [4.952, 9.825, 12.699], [0.534, 10.145, 6.803], [2.902, 4.169, 5.947], [2.411, 9.718, 8.542], [6.245, 6.324, 9.899], [6.595, 4.036, 5.287], [3.488, 5.767, 11.354], [0.008, 2.388, 6.839], [6.302, 1.138, 14.196], [7.675, 9.975, 12.776], [5.34, 10.08, 10.176], [3.66, 8.192, 10.88], [0.559, 6.25, 8.654], [9.084, 4.483, 5.885], [8.686, 9.609, 11.576], [1.488, 8.949, 7.457], [4.499, 3.794, 9.779], [8.576, 0.774, 6.305], [6.12, 1.372, 5.624], [6.996, 5.216, 7.586], [7.029, 0.372, 6.56], [2.611, 6.966, 10.777], [2.605, 8.134, 6.571], [6.599, 0.377, 8.184], [6.583, 7.89, 6.114], [2.234, 0.173, 20.309], [2.734, 8.834, 21.085], [6.426, 5.52, 24.778], [1.507, 0.272, 22.972], [3.392, 3.826, 20.546], [2.618, 9.018, 23.254], [7.888, 5.531, 21.124], [9.284, 3.77, 22.773], [0.622, 3.186, 16.997], [0.631, 5.021, 18.355], [7.3, 8.936, 17.242], [6.646, 4.021, 20.532], [3.984, 2.022, 24.742], [6.491, 7.158, 15.359], [0.032, 0.268, 24.359], [4.037, 0.272, 22.778], [9.233, 2.021, 24.733], [2.621, 2.021, 23.262], [7.868, 5.519, 23.25], [9.231, 5.524, 24.729], [6.428, 9.014, 24.778], [2.648, 1.977, 21.14], [1.175, 2.019, 24.786], [5.283, 0.266, 24.363], [4.035, 3.768, 22.778], [2.94, 7.424, 16.098], [0.32, 0.024, 20.517], [6.754, 3.767, 22.971], [3.831, 7.14, 20.58], [5.281, 7.266, 24.356], [2.631, 5.574, 21.199], [5.282, 3.767, 24.364], [7.87, 2.018, 23.255], [5.446, 7.992, 19.859], [4.322, 10.481, 19.746], [1.504, 3.769, 22.972], [5.14, 2.618, 20.35], [9.186, 0.151, 16.919], [9.282, 7.268, 22.767], [6.754, 0.268, 22.968], [9.15, 1.809, 19.07], [9.17, 9.123, 18.932], [9.451, 2.193, 17.216], [0.029, 3.769, 24.361], [5.547, 9.3, 18.439], [2.618, 5.521, 23.256], [1.174, 5.522, 24.78], [9.286, 0.273, 22.771], [0.014, 6.317, 19.758], [4.032, 7.267, 22.772], [6.427, 2.015, 24.782], [5.664, 0.797, 20.921], [8.167, 8.98, 21.196], [7.515, 1.961, 21.174], [8.918, 0.302, 20.385], [5.038, 5.184, 20.521], [2.199, 4.019, 19.036], [4.045, 9.924, 17.181], [2.041, 0.431, 18.34], [0.029, 7.269, 24.353], [6.817, 0.056, 19.486], [1.501, 7.27, 22.961], [3.984, 9.017, 24.728], [7.868, 9.018, 23.248], [8.902, 7.187, 20.443], [9.73, 5.849, 12.45], [6.752, 7.268, 22.961], [1.176, 9.016, 24.778], [0.977, 7.862, 15.889], [9.233, 9.02, 24.723], [3.982, 5.522, 24.733], [7.986, 6.569, 18.709], [1.728, 3.69, 12.795], [2.374, 3.545, 15.688], [8.812, 9.261, 17.435], [3.644, 5.133, 16.829], [1.33, 2.532, 13.647], [5.148, 5.809, 14.467], [7.379, 6.332, 11.705], [5.152, 7.236, 17.102], [9.602, 8.229, 16.628], [5.268, 4.393, 13.945], [7.83, 5.298, 17.883], [8.299, 2.378, 15.579], [0.844, 6.072, 16.76], [8.325, 4.281, 11.161], [9.221, 8.096, 11.8], [4.209, 3.449, 14.366], [2.922, 1.471, 16.229], [6.836, 4.317, 18.549], [1.69, 9.754, 16.218], [3.715, 6.614, 17.153], [6.157, 9.042, 14.823], [9.135, 4.442, 17.879], [7.377, 6.888, 13.672], [7.456, 5.687, 16.465], [1.925, 4.916, 13.648], [2.704, 0.166, 16.962]]}, "structure_after_r2SCAN": {"cell_angstrom": [10.5, 10.5, 30.0], "elements": "O O Si O O O O Si Si O O Si O O O Si O O Si Si Si O O Si O O O Si O O Si Si O O O O O Si Si O O O Si Si O O Si O O Si O O O O O O O O O Si O Si Si O O O O Si Si O O Si Hf O O O Hf Hf O O O Hf O Hf O Hf Hf O O Hf Hf O O O O Hf O O O O Hf Hf O Hf Hf O O O O O O O O O Hf Hf Hf Hf O O O O O Hf O O Hf O O O O Hf O O O Hf Hf O O O Hf O O O P Y P O O O Y O O P P O O O O O O O O P O O O O O P", "tags": "10001011101011000110110111110011001110110101000100010101111001010000100011221212111121222222212221121212211211221112122212211111111212221122122111111111111111111111111111", "positions_angstrom": [[9.436, 1.79, 10.993], [0.514, 7.755, 8.013], [7.578, 5.099, 6.051], [5.448, 2.96, 7.405], [10.134, 9.922, 10.979], [6.96, 9.418, 5.834], [7.777, 9.511, 10.128], [7.984, 2.378, 11.256], [2.65, 0.541, 9.48], [1.35, 4.02, 5.467], [-0.013, 7.405, 13.947], [0.034, 3.964, 6.451], [1.222, 1.262, 9.708], [2.761, 6.492, 18.32], [3.249, 5.728, 5.697], [6.077, 6.374, 8.305], [7.47, 6.648, 5.477], [9.915, 5.821, 9.763], [10.238, 0.773, 10.075], [3.808, 7.034, 6.461], [3.948, 4.166, 11.229], [5.237, 4.18, 12.304], [5.039, 7.69, 5.632], [7.056, 2.183, 14.235], [2.806, 3.12, 11.678], [6.834, 1.492, 10.526], [6.204, 3.551, 14.49], [6.304, 9.866, 13.485], [6.71, 7.757, 7.738], [0.316, 5.029, 7.643], [6.62, 0.052, 9.72], [4.211, 9.462, 11.145], [4.504, 6.445, 7.835], [2.979, 3.756, 7.538], [7.778, 2.534, 12.816], [3.107, 0.125, 10.971], [0.578, 3.783, 11.161], [4.164, 3.02, 8.362], [9.774, 4.672, 10.899], [1.108, 7.086, 11.633], [4.05, 3.232, 5.214], [2.009, 6.262, 9.375], [5.555, 2.891, 5.799], [10.235, 6.961, 12.469], [9.461, 0.794, 8.645], [3.743, 1.508, 8.771], [9.966, 0.881, 7.116], [5.062, 9.501, 12.49], [0.534, 10.145, 6.803], [2.902, 4.169, 5.947], [2.411, 9.718, 8.542], [6.224, 6.285, 9.896], [6.595, 4.036, 5.287], [3.394, 5.642, 11.436], [0.008, 2.388, 6.839], [6.116, 0.902, 13.977], [7.773, 9.872, 12.678], [5.245, 9.77, 9.954], [3.439, 8.084, 10.869], [0.559, 6.25, 8.654], [9.084, 4.483, 5.885], [8.677, 9.323, 11.449], [1.488, 8.949, 7.457], [4.488, 3.8, 9.759], [8.576, 0.774, 6.305], [6.12, 1.372, 5.624], [6.996, 5.216, 7.586], [7.029, 0.372, 6.56], [2.48, 6.806, 10.837], [2.605, 8.134, 6.571], [6.599, 0.377, 8.184], [6.583, 7.89, 6.114], [1.752, -0.321, 20.075], [2.204, 8.316, 20.834], [5.869, 5.015, 24.532], [0.95, -0.233, 22.726], [2.915, 3.321, 20.317], [2.061, 8.514, 23.008], [7.383, 5.018, 20.89], [8.727, 3.265, 22.527], [0.231, 2.718, 16.827], [0.202, 4.571, 18.186], [6.904, 8.373, 17.043], [6.161, 3.513, 20.286], [3.427, 1.517, 24.496], [6.319, 6.928, 15.315], [-0.525, -0.237, 24.113], [3.48, -0.232, 22.532], [8.676, 1.516, 24.487], [2.064, 1.516, 23.016], [7.311, 5.014, 23.004], [8.674, 5.019, 24.483], [5.871, 8.51, 24.532], [2.109, 1.493, 20.886], [0.618, 1.515, 24.54], [4.726, -0.239, 24.117], [3.478, 3.264, 22.532], [2.592, 6.958, 15.827], [-0.162, -0.478, 20.24], [6.197, 3.262, 22.725], [3.342, 6.644, 20.366], [4.724, 6.762, 24.11], [2.124, 5.076, 20.944], [4.725, 3.263, 24.118], [7.313, 1.514, 23.01], [4.974, 7.511, 19.685], [3.833, 9.934, 19.538], [0.948, 3.265, 22.726], [4.639, 2.103, 20.096], [8.73, -0.339, 16.705], [8.725, 6.763, 22.521], [6.197, -0.237, 22.722], [8.674, 1.35, 18.906], [8.715, 8.667, 18.743], [9.1, 1.694, 17.083], [-0.528, 3.264, 24.115], [5.067, 8.798, 18.246], [2.061, 5.016, 23.01], [0.617, 5.017, 24.534], [8.729, -0.232, 22.525], [-0.434, 5.895, 19.549], [3.475, 6.762, 22.526], [5.87, 1.511, 24.536], [5.172, 0.298, 20.679], [7.631, 8.484, 20.955], [6.99, 1.461, 20.937], [8.433, -0.188, 20.201], [4.555, 4.678, 20.299], [1.815, 3.579, 18.741], [3.644, 9.55, 16.929], [1.627, 0.041, 18.106], [-0.528, 6.764, 24.107], [6.333, -0.428, 19.232], [0.944, 6.765, 22.715], [3.428, 8.512, 24.482], [7.311, 8.513, 23.002], [8.422, 6.686, 20.274], [9.491, 5.49, 12.276], [6.195, 6.764, 22.715], [0.619, 8.511, 24.532], [0.624, 7.391, 15.78], [8.676, 8.515, 24.478], [3.426, 5.017, 24.488], [7.53, 6.092, 18.544], [1.449, 3.384, 12.5], [1.964, 3.198, 15.557], [8.406, 8.77, 17.25], [3.385, 4.706, 16.616], [1.031, 2.142, 13.194], [4.873, 5.65, 14.351], [7.127, 5.84, 11.772], [4.781, 6.884, 16.901], [9.22, 7.725, 16.483], [4.927, 4.2, 13.951], [7.417, 4.829, 17.704], [8.013, 2.071, 15.472], [0.534, 5.535, 16.549], [8.274, 3.948, 10.722], [9.0, 7.769, 11.725], [3.774, 3.32, 14.199], [2.461, 1.061, 15.962], [6.394, 3.848, 18.312], [1.286, 9.301, 16.038], [3.366, 6.189, 16.91], [6.194, 8.81, 14.645], [8.728, 3.984, 17.725], [7.25, 6.537, 13.674], [7.11, 5.282, 16.291], [1.492, 4.564, 13.433], [2.29, -0.232, 16.729]]}, "notes_on_the_results": {"note": "This is one small cell. Its step scatters from cell to cell by 0.6 to 1.2 V, depending on the layer, so only the mean of many is a prediction. A state's shares are as the DFT code divides it among the atoms, and another division would give other shares. In 26 of the 114 cells in the mean, cutting 3 bonds or fewer would part the two films. The other 88 have a mean shift of −0.44 ± 0.13 V."}, "run_times": ["melt and quench of 2 cells with the learned potential PET-MAD, 64 runs (170 atoms): 2,610 to 5,539 s each on 4 vCPUs (AMD EPYC, Intel Xeon).", "r²SCAN relaxation, 128 runs (170 atoms): 126 to 662 s each on 16 vCPUs (AMD EPYC, Intel Xeon).", "HSE06 single point, 3 runs (170 atoms): 481 to 887 s each on 16 vCPUs (AMD EPYC, Intel Xeon)."]}